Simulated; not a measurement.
{"formula": "ScTi2Pd2In3", "space_group": "Amm2", "property": "a calculation that gave no result", "of": {"calculation": "magnetocrystalline anisotropy", "settings": {"functional": "r2SCAN", "self-consistent": false}}, "method": {"name": "magnetocrystalline anisotropy, for the crystal as relaxed in r²SCAN", "program": "dft"}, "notes": ["The remaining notes are on the crystal's structure and ground state.", "r²SCAN can give a metal moments that are too large, or that the real one lacks, and can choose the wrong order."], "structure": {"cell": {"a": 3.151, "b": 12.81, "c": 7.453}, "sites": [["Sc", "2a", 0, 0, 0], ["Ti", "4d", 0, 0.2037, 0.3789], ["Pd", "4e", 0.5, 0.1679, 0.0843], ["In", "2b", 0.5, 0, 0.3536], ["In", "4e", 0.5, 0.1218, 0.7022]], "relaxed_in": "r²SCAN", "starting_structure": "a calculated one from the Open Quantum Materials Database"}, "ground_state": {"method": "r²SCAN", "program": "dft", "energy_above_hull_meV_per_atom": 33, "magnetic_order": "antiferromagnetic"}, "notes_on_the_results": {"notes": ["The anisotropy is not settled, since the spins' response to spin–orbit coupling comes out unstable. An unstable response may be the method's fault, or the calculated collinear order may be no minimum."]}, "run_times": {"this_calculation": ["r²SCAN single point with force-theorem magnetic anisotropy, stopped by an error, 3 runs (8 atoms, 300 k-points, spin-polarised): 81 s to 2.5 min each on 16 vCPUs (AMD EPYC), summing to 5.2 min."]}}